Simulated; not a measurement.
{"formula": "Zn2Te3O8", "space_group": "C2/c", "property": "point defect", "of": {"defect": "Zn on Te's site", "site": ["Te", "4e", 0, 0.8664, 0.25]}, "method": {"name": "HSE06 supercell at one k-point, with the atoms held where r²SCAN left them after a search in PBEsol, and corrected for its size", "program": "VASP 6.6.1, with our DFT code for the band gap and the permittivities, and pydefect 0.10.1 for the correction", "known_error": "This sort of defect wasn't checked systematically, but donors' levels deeper than 0.1 eV were 0.3 eV from measured ones on average, and anion vacancies' 0.5 eV."}, "notes": ["This Zn has no valence electron left to give once the defect's charge is −2, so at +2 the further holes are on the host's atoms. Only the nearest neighbours are listed, so longer bonds may be left out.", "The remaining notes are on the crystal's structure and ground state.", "The gap in r²SCAN is typically 20 to 30% too narrow, by our tests."], "caution": "Some of these results are doubtful; see the notes after them.", "structure": {"cell": {"a": 12.696, "b": 5.192, "c": 11.833, "beta": 99.71}, "sites": [["Zn", "8f", 0.2275, 0.2197, 0.3427], ["Te", "4e", 0, 0.8664, 0.25], ["Te", "8f", 0.1368, 0.2035, 0.0534], ["O", "8f", 0.0815, 0.0908, 0.3545], ["O", "8f", 0.1133, 0.1037, 0.6411], ["O", "8f", 0.1971, 0.388, 0.1863], ["O", "8f", 0.2355, 0.5179, 0.4624]], "relaxed_in": "r²SCAN", "starting_structure": "a measured one from the Crystallography Open Database"}, "values": {"host_band_gap_eV": 4.75, "stable_charges": null, "transition_levels": [{"charges": "+2/+1", "above_valence_band_eV": null, "below_conduction_band_eV": null}, {"charges": "+1/-1", "above_valence_band_eV": null, "below_conduction_band_eV": null}, {"charges": "-1/-2", "above_valence_band_eV": 1.51, "below_conduction_band_eV": 3.24}]}, "ground_state": {"method": "r²SCAN", "program": "our DFT code", "energy_above_hull_meV_per_atom": 0, "magnetic_order": "none"}, "notes_on_the_results": {"notes": ["Charges from +2 to −2 were calculated, in a supercell of 78 atoms whose images lie 10.0 Å apart. There, at one mean-value k-point, away from Γ, VASP relaxed 18 defect structures with PBEsol, and then, with r²SCAN, the best at each charge that the defect held. A relaxation stops, often at its first step in the second functional, once it is predicted to gain under 4 meV more in the first or 8 meV in the second, and that gain is counted. One that runs out of steps may have up to 50 meV left. The size correction (after Kumagai and Oba) uses a static permittivity of 10 to 29 by axis. Of two sites it is on the one that is lowest at a charge of −2, by 0.59 eV in PBEsol. Its other charges were started only there, and on another site its levels may differ.", "VASP then ran HSE06 on six of the defect's structures and on the perfect cell, with the atoms held. Those are the states that were stable in r²SCAN or might become so, and the hybrid hasn't tested any other charge. The valence-band top is the perfect cell's highest level, moved by r²SCAN's step from its k-point to the true top, and the gap of 4.8 eV is HSE06's by our DFT code. These values leave out spin–orbit coupling, which narrows the ground state's gap by 0.03 eV.", "The study in r²SCAN has these doubts. At a charge of +1, but for the move of the valence-band top to HSE06's, holes are bound hardly more deeply than in the perfect crystal, if at all, and may lie on the host. So that charge isn't counted. Whether a charge more positive than −1 is stable isn't known, since that turns on an energy that this method can't give. The hybrid ran only on its structures, so a level beside a charge of +1 isn't settled here either.", "As the Fermi level rises through the gap, the defect's charge seems to go from +2 to +1, then −1, then −2. (+2/+1) isn't settled, and came out 1.44 eV above the valence-band top and 3.32 eV below the conduction-band bottom. (+1/−1) isn't settled, and came out 1.48 eV above the valence-band top and 3.27 eV below the conduction-band bottom. It takes more than one electron at once, but there the charge 0 lies 0.08 eV higher, so near that a negative U isn't shown. (−1/−2) lies 1.51 eV above the valence-band top and 3.24 eV below the conduction-band bottom.", "Counting from the valence-band top, the study from r²SCAN's energies, in the same gap, has (+2/+1) at 1.28 eV; (+1/−1) at 1.39 eV; (−1/−2) at 1.50 eV. Not all of that study's levels are settled.", "At a charge of −2, it has 4 O at 1.91 to 2.10 Å, where Te had 4 O at 1.88 to 2.09 Å, and lies 0.5 Å off the site. At a charge of −1, with one unpaired electron and 71% of the atoms' spin on two O and one Te, it has 4 O at 1.93 to 2.07 Å, where Te had 4 O at 1.88 to 2.09 Å, and lies 0.3 Å off the site. At a charge of +1, with one unpaired electron and 74% of the atoms' spin on two O and one Te, it has 4 O at 1.95 to 2.15 Å, where Te had 4 O at 1.88 to 2.09 Å, and one O atom has moved 0.9 Å off its site. At a charge of +2, it has 4 O at 1.90 to 2.16 Å, where Te had 4 O at 1.88 to 2.09 Å, and 2 O atoms have moved 0.9 Å off their sites.", "HSE06 often makes so wide a gap too narrow, by a few tenths of an eV or, in the widest, by over 2 eV, so levels may lie further from one edge or both than is given, and one just inside the true gap may be missed."]}, "run_times": {"this_property": ["Our DFT code, r²SCAN single point (26 atoms, 24 k-points): 10 s on 4 vCPUs (AMD EPYC 9R45).", "Our DFT code, HSE06 single point with band energies (26 atoms, 16 k-points, bands at 4 k-points): 2.2 min on 16 vCPUs (AMD EPYC).", "Our DFT code, r²SCAN single point with band energies (26 atoms, 60 k-points, bands at 4 k-points): 21 s on 4 vCPUs (Intel Xeon 6975P-C).", "Our DFT code, r²SCAN DFPT Γ-point phonons, permittivity and Born charges with their ground state (26 atoms, 24 k-points, further k-points of its own for the field's response): 78 s on 16 vCPUs (Intel Xeon).", "pydefect, finite-size charge corrections, 27 runs: 2 to 7 s each on 4 vCPUs, summing to 82 s.", "Its runs, timed or not, include those on the perfect crystal, and the semilocal search for the defect's structures."]}}